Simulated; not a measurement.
{"formula": "KTlF3", "space_group": "P-1", "property": "refractive index and optical absorption", "method": {"name": "r²SCAN by independent particles, moved to HSE06's gap, without excitons, local fields, phonons or spin–orbit coupling", "program": "dft", "known_error": "In our tests on 54 crystals with direct gaps over 1.2 eV, it missed the refractive index measured below the gap by 3% on average, while Abbe numbers were about a quarter too high, and absorption near the edge was often only half the measured."}, "notes": ["The onsets share the error of HSE06's gap. In our tests on 150 semiconductors to which it gave 1 to 4 eV, HSE06 missed the measured gap by 0.3 eV on average, and was up to about 1 eV too narrow in ionic ones.", "Coordinates of k are in the reciprocal axes of the conventional cell.", "The remaining notes are on the crystal's structure and ground state.", "The crystal's structure is within 0.1 Å of space group C2/m.", "The gap of a halide in r²SCAN is typically 25 to 35% too narrow, by our tests."], "caution": "The crystal's structure or ground state is in some doubt; see the notes after the results.", "values": {"refractive_index_at_long_wavelengths": 1.62, "electronic_permittivity": 2.62, "refractive_index_at_589_nm": 1.66, "refractive_index_at_589_nm_by_polarisation": {"at 32° from a": 1.65, "along c": 1.65, "at 43° from b": 1.67}, "birefringence_at_long_wavelengths": 0.013, "birefringence_at_589_nm": 0.017, "abbe_number": 20, "onset_of_direct_absorption_at_1_per_μm_eV": 4.21, "onset_above_band_gap_eV": 0.41, "onset_of_direct_absorption_at_10_per_μm_eV": 4.22, "direct_absorption_at_589_nm_per_μm": 0, "efficiency_of_an_ideal_solar_cell_0.5_μm_thick_by_direct_absorption_percent": 0.0}, "structure": {"cell": {"a": 6.371, "b": 6.646, "c": 6.445, "alpha": 61.09, "beta": 59.76, "gamma": 60.46}, "sites": [["K", "2i", 0.2298, 0.2803, 0.246], ["Tl", "1a", 0, 0, 0], ["Tl", "1h", 0.5, 0.5, 0.5], ["F", "2i", 0.2026, 0.6394, 0.3447], ["F", "2i", 0.2043, 0.6373, 0.8143], ["F", "2i", 0.4209, 0.1566, 0.7092]], "relaxed_in": "r²SCAN", "starting_structure": "a calculated one from the Open Quantum Materials Database"}, "ground_state": {"method": "r²SCAN", "program": "dft", "energy_above_hull_meV_per_atom": 39, "magnetic_order": "none"}, "notes_on_the_results": {"notes": ["Every transition is moved up by 0.80 eV, which makes the least direct gap 4.21 eV, as in HSE06. The band gap in HSE06 is 3.80 eV, and without phonons nothing is absorbed between the two.", "The transition across r²SCAN's least direct gap, at a point near k = (0.1, −0.4, 0.2), is allowed: its Kane energy 2|p|²/m is 1.59 eV, as a mean over polarisations.", "The polarisations' onsets lie close together: their spread, from where one reaches 1 per μm to where all do, is 0.01 eV.", "Up to 11 eV, the mean ε₂, smoothed by 0.1 eV, has 5 peaks, of which the lowest in energy and the most prominent are 3.9 at 4.3 eV, 2.7 at 6.6 eV, 2.8 at 7.7 eV and 1.6 at 8.6 eV.", "The remaining notes are on the crystal's structure and ground state.", "Another structure of this formula, one from Alexandria in space group C2/c, lies 8 meV per atom below the crystal."]}, "run_times": {"this_property": ["HSE06 single point with band energies (10 atoms, 60 k-points, bands at 9 k-points): 17 s on 16 vCPUs (Intel Xeon).", "r²SCAN single point with independent-particle optics (10 atoms, 108 k-points, 82 bands, k·p interpolation between the k-points): 88 s on 4 vCPUs (Intel Xeon).", "r²SCAN single point with independent-particle optics (10 atoms, 108 k-points, 1 k-point for the optics, 19 empty bands): 29 s on 4 vCPUs (Intel Xeon).", "Together these used 12 vCPU-minutes."]}}